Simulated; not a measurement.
{"formula": "CsLi2AcSb2", "space_group": "P-3m1", "property": "electric field gradients and quadrupole couplings", "method": {"name": "r²SCAN+rVV10", "program": "dft", "known_error": "In our tests on 74 crystals, 83 quadrupole couplings of various elements lay typically 10% from the measured ones, and within 25% four times in five, though small ones can be far off."}, "notes": ["The gradients are for atoms at rest. Vzz is the tensor's principal value of largest size. A coupling is the size of eQVzz/h, for the isotope's tabulated quadrupole moment Q (Stone, IAEA, INDC(NDS)-0833, 2021).", "Spin–orbit coupling is left out, which can move the gradients at and beside Sb. In our tests it moved some heavy elements' by next to nothing, and Bi's in Bi₂Se₃ by over half.", "We haven't compared a gradient at Ac with measurement, so the known error doesn't cover it.", "The remaining notes are on the crystal's structure and ground state.", "Without spin–orbit coupling, a narrow gap in r²SCAN+rVV10 of a compound of Sb, Te, Hg or Tl can be too wide as well as too narrow.", "With spin–orbit coupling a gap in r²SCAN+rVV10 is usually too narrow, so it needn't be nearer the real one than the gap without."], "structure": {"cell": {"a": 4.835, "c": 9.88}, "sites": [["Cs", "1a", 0, 0, 0], ["Li", "2d", "1/3", "2/3", 0.2724], ["Ac", "1b", 0, 0, 0.5], ["Sb", "2d", "1/3", "2/3", 0.7026]], "relaxed_in": "r²SCAN+rVV10", "starting_structure": "a calculated one from the Alexandria database"}, "values": {"sites": {"Cs": {"Vzz_1e21_V_per_m2": -9.6, "asymmetry": 0.0, "isotope": "133Cs", "quadrupole_coupling_size_MHz": 0.796, "highest_NQR_line_MHz": 0.171}, "Li": {"Vzz_1e21_V_per_m2": 0.27, "asymmetry": 0.0, "isotope": "7Li", "quadrupole_coupling_size_MHz": 0.259, "highest_NQR_line_MHz": 0.129}, "Ac": {"Vzz_1e21_V_per_m2": 0.97, "asymmetry": 0.0}, "Sb": {"Vzz_1e21_V_per_m2": 1.94, "asymmetry": 0.0, "Vzz_axis": "along c", "isotope": "121Sb", "quadrupole_coupling_size_MHz": 25.5, "highest_NQR_line_MHz": 7.66}}}, "ground_state": {"method": "r²SCAN+rVV10", "program": "dft", "energy_above_hull_meV_per_atom": 0, "magnetic_order": "none"}, "notes_on_the_results": {"notes": ["By Löwdin's projections, Sb's p orbital along the axis of Vzz holds 1.37 electrons, and the two across it 1.40 each on average. These counts move charge from anions to cations, so they compare only between sites with like neighbours, and to about 0.03 electron. In our tests an imbalance of under 0.2 electron followed the gradient poorly."]}, "run_times": {"this_property": ["r²SCAN+rVV10 single point with electric field gradients (6 atoms, 243 k-points): 22 s on 4 vCPUs (Intel Xeon).", "r²SCAN+rVV10 single point (6 atoms, 243 k-points): 27 s on 4 vCPUs (Intel Xeon).", "Together these used 3.3 vCPU-minutes."]}}